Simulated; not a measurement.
{"fragment": "SiH2I2", "formula": "SiH2I2", "covered_by": "Si*, 21 in the cell, or 13.7 a nm²", "face": "NbSi₂(10-12)", "about": "Part of a network of reactions for the thermal atomic layer deposition of NbSi2 on itself. The slab was cut from the crystal at rev-vdW-DF2's lattice (a = 4.810, c = 6.607 Å), and is 7.6 Å thick, with its lowest 52% of atoms held and Si outermost. In rev-vdW-DF2 it had the lowest surface energy, by only 1 to 3%, of 24 endings of 6 low-index faces that aren't polar, each in its smallest cell, at chemical potentials midway between those of the film's equilibria with its two neighbouring solids. In rev-vdW-DF2's tests of this slab with Cl, CO and an adatom, a finer k-mesh than the energies' moved an energy of adsorption by up to 0.006 eV (0.5%), a wider cell (where the site was the same) by 0.01 eV (1.0%), and more held layers by 0.03 eV (2.5%), where the percentages are of those energies' mean size.", "method": "Plane-wave PAW DFT in our DFT code. rev-vdW-DF2 made the structures and vibrations, from starts that learned potentials proposed, and r²SCAN+rVV10, optB88-vdW and RPBE are single points on those structures. optB88-vdW is close kin to rev-vdW-DF2, so their agreement shows little. RPBE has no dispersion, so it binds large fragments too weakly, to the slab and to each other. A star marks what is adsorbed. Energies are electronic, with no zero-point energy unless they say so. PET-MAD ran with D3 dispersion. The slab is Nb27Si60, with its lowest 45 atoms held, in a cell of 1.53 nm² by 27.5 Å, with a dipole correction. Its k-mesh is 2×2 shifted for structures and 3×3 shifted for energies, which are extrapolated from a Gaussian smearing of 0.2 eV. Each energy had a search for lower electronic states. rev-vdW-DF2's also tested for a magnet, and the other methods have spin only where it found one. In a bond or a structure the slab's atoms are marked (s) and the layer's (l), and z is from the slab's highest atom under the layer alone. Atoms count as bonded within 1.22 times the sum of their covalent radii plus 0.1 Å, and hollows of different stacking aren't told apart. Wavenumbers are with the slab held still, so by the reduced mass the stretch of a bond to one of its atoms is too low, by up to about half where that atom is much the lighter. The layer is held still too, so the stretch of a heavy atom's bond to one of its light atoms can be several times too low. The layer serves as the surface. Its atoms stay near their places in the lowest arrangement found in which all touch the slab, and none of the slab's moves by over about 1.8 Å. Each energy is taken against that layer alone. Whatever the equation names is added to the whole layer. Whether such a layer would form, or last at a process's temperature, isn't tested here.", "the_layer_alone_in_rev-vdW-DF2": {"copies_by_their_bonds": {"Si to 1 Nb and 1 Si": 9, "Si to 1 Si": 4, "Si to 2 Nb and 2 Si": 2, "Si to 1 Nb and 3 Si": 2, "Si to 1 Nb and 2 Si": 2, "Si to 2 Nb and 1 Si": 1, "Si to 2 Si": 1}, "contacts_of_bonding_length_between_copies": {"Si–Si": 29}}, "known_errors": ["Against 9 binding energies of H, O and small molecules on Ru, Rh and Ir, derived from measurements, the mean absolute error was 0.33 eV (29% of the mean size) in rev-vdW-DF2, 0.49 (43%) in r²SCAN+rVV10, 0.33 (29%) in optB88-vdW and 0.29 (25%) in RPBE. In rev-vdW-DF2, all of them were too strong. RPBE's error is mostly that of NH₃ and two alkanes, which it binds too weakly or not at all. In rev-vdW-DF2, 7 differences between them of over 0.2 eV (0.61 on average) were 25% off, and 100% had the right sign. So rev-vdW-DF2 missed our pass mark (0.2 eV and 25%, with differences under 50% off and 85% right in sign). Trends between faces are barely tested. No measured case had a halogen, a precursor or a large ligand, or was on Mo or a compound.", "That check is of clean faces. Among spectators only two values were checked, water's binding among O on Ru and CO's barrier to burning among O on Rh (with 0.44 of a layer, against the measured 0.5), and the mean absolute error was 0.18 eV (20% of the mean size) in rev-vdW-DF2, 0.33 (37%) in r²SCAN+rVV10, 0.18 (21%) in optB88-vdW and 0.27 (30%) in RPBE. These are too few for a pass.", "A lower arrangement may exist. A fragment that is no step's reactant has seldom had such a start.", "Of 161 random states and tops on covered faces, a search twice as long from another seed found one lower by over 0.1 eV for 29 (18%), by 1.12 eV at most, and only a higher one for 25. It found one for 1 of the 2 that had none.", "In 14 random cases with no spin in the narrower cells, VASP's r²SCAN+rVV10 gave the saddles' heights over their two ends within 0.008 eV of this program's on average (1.0% of their mean size), and 0.04 eV at worst."], "search": "The learned potential PET-MAD relaxed 112 starts, and then 64 changes to the lowest. The starts brought the free molecule down onto the layer, so a lower form may lie behind a barrier. Another learned potential relaxed the lowest again, with more starts. DFT relaxed 5 of the proposed structures.", "reaction": "SiH2I2(g) → SiH2I2*", "its_energy_eV": {"covered": {"rev-vdW-DF2": -0.66, "r²SCAN+rVV10": -0.63, "optB88-vdW": -0.77, "RPBE": 0.29, "range": "1.06 eV, 180% of their mean size (0.14 eV without RPBE)", "signs": "differ, but only by RPBE's"}, "clean": {"rev-vdW-DF2": -1.57, "r²SCAN+rVV10": -1.6, "optB88-vdW": -1.5, "RPBE": -0.36}}, "rise_from_the_clean_face_eV": {"rev-vdW-DF2": 0.91, "r²SCAN+rVV10": 0.97, "optB88-vdW": 0.73, "RPBE": 0.65, "range": "0.32 eV, 39% of their mean size (0.24 eV without RPBE)", "signs": "agree"}, "in_rev-vdW-DF2": {"bonded": "no bond to the slab", "bonded_on_the_clean_face": "I to 2 Nb and 1 Si; Si to 1 Si; I to 1 Nb", "bonds_to_the_slab_Å": "none, and the nearest contact is 3.18 Å", "own_bonds_Å": {"I1–Si2": 2.46, "Si2–H3": 1.49, "Si2–H4": 1.49, "Si2–I5": 2.47}, "bader_charge_e": -0.01, "bader_charges_e": {"I1": -0.51, "Si2": 2.24, "H3": -0.63, "H4": -0.62, "I5": -0.5}, "work_function_eV": {"the_layer_alone": 4.68, "with_it": 4.58}, "wavenumbers_cm-1": "14 18 24 29 33 71 82 302 364 467 628 738 874 2147 2187", "structure_Å": "I1 0.00 0.00 5.09; Si2 -2.36 0.61 4.77; H3 -2.43 1.66 3.72; H4 -2.91 1.07 6.07; I5 -3.70 -1.32 4.01"}, "notes": ["SiH2I2* is bound differently on the clean face (I to 2 Nb and 1 Si; Si to 1 Si; I to 1 Nb), so the two faces' values are of unlike states."], "doubts": ["Some of these results are doubtful; see the notes after them."], "notes_on_the_results": {"doubts": ["In rev-vdW-DF2 3 of 5 starts of SiH2I2* on the clean face didn't stay as they were. The lowest of those became SiHI* + H* + I*, 0.62 eV below the given state, which may be short-lived.", "On PET-MAD 29 of 112 starts of SiH2I2* on the clean face broke up, so it may split as it lands. Its state is only the lowest that stayed whole."]}, "run_times": ["a search for a fragment's layers with the learned potential PET-MAD (120 atoms): 4,608 s on 16 vCPUs (AMD EPYC).", "anneals by molecular dynamics, and relaxations with a learned potential, and not DFT (108 atoms): 109 s on one shared H100.", "relaxations with a learned potential, and not DFT, 2 runs (108 to 113 atoms): 1 to 19 s each on one shared H100.", "rev-vdW-DF2 relaxation of a slab in our DFT code, 9 runs (108 to 113 atoms): 69 to 293 s each on 16 vCPUs (AMD EPYC, Intel Xeon).", "rev-vdW-DF2 single point on a slab in our DFT code, with a search for lower electronic states, 4 runs (108 to 113 atoms): 25 to 260 s each on 16 vCPUs (AMD EPYC).", "a search for a fragment's poses with the learned potential PET-MAD (113 atoms): 745 s on 16 vCPUs (Intel Xeon).", "r²SCAN+rVV10 single point on a slab in our DFT code, with a search for lower electronic states, 2 runs (108 to 113 atoms): 142 to 526 s each on 16 vCPUs (AMD EPYC, Intel Xeon).", "optB88-vdW single point on a slab in our DFT code, with a search for lower electronic states, 2 runs (108 to 113 atoms): 56 to 140 s each on 16 vCPUs (AMD EPYC, Intel Xeon).", "RPBE single point on a slab in our DFT code, with a search for lower electronic states, 2 runs (108 to 113 atoms): 56 to 109 s each on 16 vCPUs (Intel Xeon).", "rev-vdW-DF2 force constants of an adsorbate by finite differences in our DFT code (113 atoms): 483 s on 16 vCPUs (AMD EPYC)."]}